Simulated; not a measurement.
{"formula": "C12H18CuN4O4", "space_group": "P2_1", "property": "effective masses", "method": {"name": "r²SCAN+rVV10 without spin–orbit coupling or phonons, as the bare bands' conductivity masses, averaged over each edge's carriers at 300 K", "program": "The DFT code and BoltzTraP2 26.3.1"}, "notes": ["A carrier's mass is the harmonic mean over directions.", "The distance to the next band is the least at one k-point, among the states within 0.1 eV of the edge.", "The moments are held in their order, which a real crystal may have lost at 300 K. Another order, even of nearly the same energy, can halve or double a heavy mass.", "Values are capped at 50 mₑ. A heavier mass is only rough, and the interpolation's noise can make it far too light.", "Coordinates of k are in the reciprocal axes of the conventional cell.", "The remaining notes are on the crystal's structure and ground state.", "r²SCAN binds monovalent Cu in oxides too weakly against divalent Cu and the metal, by about 0.1 eV for each Cu atom in our test against measurement. So it makes Cu₂O unstable against CuO and Cu, though the real one is stable.", "Without a U, the gap in r²SCAN+rVV10 of a compound with moments on an open d shell can be several times too narrow.", "r²SCAN+rVV10 can choose the wrong magnetic order, or give one to a crystal that really has none."], "caution": "Some of these results are doubtful; see the notes after them.", "values": {"electron_mass_mₑ": "over 50", "electron_masses_by_direction_mₑ": {"along a": 36, "normal to the ab plane": "over 50", "along b": "over 50"}, "electron_density_of_states_mass_mₑ": 16, "effective_density_of_conduction_states_at_300_K_per_cm3": 1.6e+21, "conduction_bottom_at": "zone-boundary point k = (0.5, 0.5, −0.5)", "distance_to_the_next_conduction_band_of_its_spin_eV": 1.69, "hole_mass_mₑ": "over 50", "hole_masses_by_direction_mₑ": {"along a": 45, "along b": "over 50", "normal to the ab plane": "over 50"}, "hole_density_of_states_mass_mₑ": 16, "effective_density_of_valence_states_at_300_K_per_cm3": 1.6e+21, "valence_top_at": "zone-boundary point k = (0, 0.5, 0)", "distance_to_the_next_valence_band_of_its_spin_eV": 0.17}, "structure": {"cell": {"a": 6.645, "b": 10.286, "c": 9.846, "beta": 102.84}, "sites": [["N", "2a", 0.0068, 0, 0.4155], ["N", "2a", 0.0692, 0.6258, 0.8509], ["N", "2a", 0.219, 0.9644, 0.0923], ["N", "2a", 0.2991, 0.8599, 0.3332], ["H", "2a", -0.0062, 0.0742, 0.4819], ["H", "2a", 0.0497, 0.3226, 0.4865], ["H", "2a", 0.0477, 0.7239, 0.8584], ["H", "2a", 0.1131, 0.6478, 0.0697], ["H", "2a", 0.173, 0.9086, 0.5965], ["H", "2a", 0.1935, 0.3994, 0.7439], ["H", "2a", 0.2562, 0.5213, 0.0188], ["H", "2a", 0.2407, 0.6924, 0.7114], ["H", "2a", 0.2256, 0.0916, 0.8076], ["H", "2a", 0.3023, 0.5203, 0.3686], ["H", "2a", 0.3197, 0.4752, 0.6247], ["H", "2a", 0.191, 0.4326, 0.2463], ["H", "2a", 0.2904, 0.2041, 0.0371], ["H", "2a", 0.3555, 0.2775, 0.3608], ["H", "2a", 0.387, 0.5976, 0.8469], ["H", "2a", 0.4146, 0.1585, 0.6297], ["H", "2a", 0.446, 0.8774, 0.9087], ["H", "2a", 0.5111, 0.1689, 0.4272], ["Cu", "2a", 0.1721, 0.0259, 0.2677], ["C", "2a", 0.0558, 0.9714, 0.9874], ["C", "2a", 0.0794, 0.8809, 0.4944], ["C", "2a", 0.1061, 0.5699, 0.9928], ["C", "2a", 0.1968, 0.487, 0.6816], ["C", "2a", 0.2135, 0.7963, 0.4222], ["C", "2a", 0.2367, 0.6059, 0.775], ["C", "2a", 0.3401, 0.1683, 0.8313], ["C", "2a", 0.3662, 0.8649, 0.1079], ["C", "2a", 0.3756, 0.2314, 0.9596], ["C", "2a", 0.4066, 0.8039, 0.2403], ["C", "2a", 0.4484, 0.2042, 0.7311], ["C", "2a", 0.4758, 0.8289, 0.009], ["O", "2a", 0.0234, 0.9049, 0.8774], ["O", "2a", 0.2338, 0.6773, 0.4537], ["O", "2a", 0.3144, 0.4375, 0.3235], ["O", "2a", 0.3736, 0.1824, 0.3691]], "relaxed_in": "r²SCAN+rVV10", "starting_structure": "a measured one from the Crystallography Open Database"}, "ground_state": {"method": "r²SCAN+rVV10", "program": "dft", "energy_above_hull_meV_per_atom": 167, "magnetic_order": "antiferromagnetic", "kind_of_order_is_decided_in_this_method": false}, "notes_on_the_results": {"notes": ["Electrons, whose edge lies at the zone-boundary point k = (0.5, 0.5, −0.5): 36.2 mₑ along a, 810 normal to the ab plane and 6900 along b, with a harmonic mean of 100. Their density-of-states mass, with all bands and valleys, is 15.9 mₑ. At the edge's own wavevector, the next band of its spin lies 1.70 eV higher. Among the states within 0.1 eV of the edge, that vertical distance falls to about 1.69 eV.", "Holes, whose edge lies at the zone-boundary point k = (0, 0.5, 0): 45.2 mₑ along a, 240 along b and 270 normal to the ab plane, with a harmonic mean of 100. Their density-of-states mass, with all bands and valleys, is 15.7 mₑ. At the edge's own wavevector, the next band of its spin lies 0.24 eV lower. Among the states within 0.1 eV of the edge, that vertical distance falls to about 0.17 eV.", "HSE06 puts the valence top at Γ, so the holes' masses may differ from these.", "The gap of these bands, 1.62 eV, is well under HSE06's, 3.36, but HSE06 can overstate the gaps of such compounds, so either may be the nearer.", "The remaining notes are on the crystal's structure and ground state.", "The magnetic order is undecided, since the lowest states are too close to rank with confidence.", "The gap depends on the order: in r²SCAN+rVV10 and on the same k-points, another state, with a net moment of 1.0 μB per formula unit, has a gap that is 0.11 eV narrower."], "on_the_method": {"known_error": "We have no test on magnets or on crystals of molecules or on bands as narrow as its electrons' and holes', whose masses depend strongly on the functional, and whose real carriers often hop as small polarons."}}, "run_times": {"this_property": ["r²SCAN+rVV10 single point with band energies, 5 runs (78 atoms, 60 k-points, spin-polarised): from 97 s (bands at 1 k-point) to 10 min (bands at 320 k-points) on 16 vCPUs (AMD EPYC), summing to 24 min.", "BoltzTraP2, band interpolation and Boltzmann transport (78 atoms, 8 bands, 43 irreducible k-points): 3 s on 4 vCPUs (Intel Xeon).", "Together these used 6.5 vCPU-hours."]}}